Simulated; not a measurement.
{"formula": "Ba2InSbSe5", "space_group": "Cmc2_1", "property": "point defect", "of": {"defect": "N on Se's site", "site": ["Se", "4a", 0, 0.2836, 0.0252]}, "method": {"name": "DD-RSH-CAM supercell at one k-point, with the atoms held where r²SCAN+rVV10 left them after a search in PBEsol, and corrected for its size", "program": "VASP 6.6.1, with our DFT code for the band gap and the permittivities, and pydefect 0.10.1 for the correction", "known_error": "Four deep acceptors' levels were 0.4 to 1.2 eV deeper than measured."}, "notes": ["Only the nearest neighbours are listed, so longer bonds may be left out.", "The remaining notes are on the crystal's structure and ground state.", "Without spin–orbit coupling, a narrow gap in r²SCAN+rVV10 of a compound of Sb, Te, Hg or Tl can be too wide as well as too narrow."], "caution": "Some of these results are doubtful; see the notes after them.", "structure": {"cell": {"a": 4.304, "b": 19.022, "c": 13.157}, "sites": [["Ba", "4a", 0, 0.1134, 0], ["Ba", "4a", 0, 0.1297, 0.3788], ["In", "4a", 0, 0.4393, 0.2418], ["Sb", "4a", 0, 0.218, 0.6658], ["Se", "4a", 0, 0.0439, 0.6306], ["Se", "4a", 0, 0.2836, 0.0252], ["Se", "4a", 0, 0.3104, 0.3213], ["Se", "4a", 0, 0.3545, 0.687], ["Se", "4a", 0, 0.4963, 0.9121]], "relaxed_in": "r²SCAN+rVV10", "starting_structure": "a measured one from the Crystallography Open Database"}, "values": {"host_band_gap_eV": 1.71, "stable_charges": null, "transition_levels": [{"charges": "+1/-1", "above_valence_band_eV": null, "below_conduction_band_eV": null}]}, "ground_state": {"method": "r²SCAN+rVV10", "program": "our DFT code", "energy_above_hull_meV_per_atom": 0, "magnetic_order": "none"}, "notes_on_the_results": {"notes": ["By its imaginary polar vibration the perfect crystal would distort at 0 K, and these numbers are for the undistorted form.", "Charges from +1 to −1 were calculated, in a supercell of 54 atoms whose images lie 11.5 Å apart. There, at one mean-value k-point, away from Γ, VASP relaxed twelve defect structures with PBEsol, and then, with r²SCAN+rVV10, the best at each charge that the defect held. A relaxation stops, often at its first step in the second functional, once it is predicted to gain under 4 meV more in the first or 8 meV in the second, and that gain is counted. One that runs out of steps may have up to 50 meV left. The size correction (after Kumagai and Oba) uses a static permittivity taken as 15 to over 200 by axis. In our DFT code's perturbation theory with r²SCAN a polar vibration is imaginary, at 38i cm⁻¹, so the crystal has no static permittivity of its own, and that vibration is taken as real and very soft. Of three sites it is on the one that is lowest at a charge of −1, by 0.01 and 0.20 eV in PBEsol. Its other charges were started only there, and on another site its levels may differ. Of the five sites that Se has, only three were calculated.", "VASP then ran DD-RSH-CAM on two of the defect's structures and on the perfect cell, with the atoms held. Those are the states that were stable in r²SCAN or might become so, and the hybrid hasn't tested any other charge. The valence-band top is the perfect cell's highest level, moved by r²SCAN's step from its k-point to the true top, and the gap of 1.7 eV is DD-RSH-CAM's by our DFT code. These values leave out spin–orbit coupling, which narrows the ground state's gap by 0.03 eV. DD-RSH-CAM's share of exact exchange falls from 100% at short range to 13% at long range, which is the inverse of the crystal's electronic permittivity, and is half way between at 0.4 Å.", "As the Fermi level rises through the gap, the defect's charge seems to go from +1 to −1. (+1/−1) isn't settled: at a charge of 0, the search for a trapped hole found only one that has at most a quarter of its orbital on any one atom, and whose depth this method can't give. Such a carrier can still be a small polaron that one atom shares with its neighbours. By r²SCAN or r²SCAN+rVV10, with the self-interaction taken out, most that we examined had over two thirds of their orbital on seven atoms. Whatever that state's energy, the charges +1 and −1 cross 0.69 eV above the valence-band top and 1.02 eV below the conduction-band bottom, so the acceptor level is at least that deep. The charge of +1 may not be stable at all, since the state at a charge of 0 may lie lower.", "Counting from the valence-band top, the study from r²SCAN+rVV10's energies, in HSE06's gap of 1.5 eV, has (+1/−1) unsettled at 0.25 eV.", "At a charge of −1, it has 2 Sb at 2.07 Å and 1 Ba at 2.92 Å, where Se had 2 Sb at 2.84 Å and 3 Ba at 3.25 to 3.33 Å (of which 2 Ba are now 3.55 to 3.63 Å away), and lies 0.5 Å off the site. At a charge of +1, it has 2 Sb at 2.02 to 2.07 Å and 2 Ba at 3.18 to 3.22 Å, where Se had 2 Sb at 2.84 Å and 3 Ba at 3.25 to 3.33 Å (of which 1 Ba is now 4.02 Å away), and lies 0.8 Å off the site, and one Sb atom has moved 1.0 Å towards the defect's site.", "At a charge of +1, DD-RSH-CAM leaves a force of 0.8 eV/Å, net of any in the perfect cell, on an atom, so that state might gain up to some tenths of an eV by relaxing."]}, "run_times": {"this_property": ["Our DFT code, r²SCAN DFPT permittivity and Born charges with their ground state (18 atoms, 40 k-points, further k-points of its own for the field's response): 2.2 min on 16 vCPUs (AMD EPYC).", "Our DFT code, RPA@r²SCAN dielectric matrix at one q-point with its ground state (18 atoms, 3 k-points, 2,247 empty bands, 100 eV screening cutoff): 1.9 min on 16 vCPUs (AMD EPYC).", "Our DFT code, DD-RSH-CAM single point (18 atoms, 40 k-points): 6.2 min on 32 vCPUs (AMD EPYC).", "Our DFT code, DD-RSH-CAM's screened stand-in single point with band energies (18 atoms, 40 k-points, bands at 2 k-points): 8.8 min on 32 vCPUs (AMD EPYC).", "Our DFT code, r²SCAN single point, 2 runs (18 atoms): 50 s (20 k-points) and 2.4 min (80 k-points) on 4 vCPUs (Intel Xeon).", "Our DFT code, r²SCAN single point with band energies, 2 runs (18 atoms, 20 k-points): 12 s (bands at 21 k-points) and 18 s (bands at 49 k-points) on 16 vCPUs (AMD EPYC).", "Our DFT code, r²SCAN single point with band energies (18 atoms, 20 k-points, bands at 17 k-points): 2.0 min on 4 vCPUs (Intel Xeon).", "Our DFT code, HSE06 single point with band energies (18 atoms, 40 k-points, bands at 2 k-points): 6.8 min on 32 vCPUs (AMD EPYC).", "Our DFT code, r²SCAN single point with band energies (18 atoms, 60 k-points, bands at 4 k-points): 43 s on 4 vCPUs (AMD EPYC).", "Our DFT code, r²SCAN DFPT Γ-point phonons, permittivity and Born charges with their ground state (18 atoms, 40 k-points, further k-points of its own for the field's response): 3.2 min on 16 vCPUs (AMD EPYC).", "Our DFT code, r²SCAN DFPT Γ-point phonons with their ground state (18 atoms, 120 k-points): 3.2 min on 16 vCPUs (AMD EPYC).", "pydefect, finite-size charge corrections, 22 runs: 3 to 4 s each on 4 vCPUs, summing to 73 s.", "Its runs, timed or not, include those on the perfect crystal, and the semilocal search for the defect's structures."]}}